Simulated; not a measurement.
{"material": "amorphous In₉₂Zn₈ oxide", "family": "amorphous oxide semiconductors", "design": {"base": "In", "second": "Zn", "second_percent": 8, "third": null, "third_percent": 0, "fourth": null, "fourth_percent": 0}, "nominal_atomic_percent": {"In": 37.4, "O": 59.35, "Zn": 3.25}, "method": "One cell of this glass, which learned potentials quenched from the melt and DFT then relaxed. One cell's values scatter about the glass's. Springs kept the hot anions from pairing. So fast a quench leaves more disorder than a real glass has, and the composition may really crystallise or unmix. VASP then calculated the cells in r²SCAN+rVV10 at one k-point, without spin. A cell counts as relaxed if no force is over 0.15 eV/Å. A learned potential proposes how the ions follow a strain or a field, and directions in which it slides are pinned. That can leave one cell's modulus a fifth too high. The moduli are Voigt's averages, an upper bound. Neighbours are counted within 1.32 times the cation's usual distance to its three nearest anions, and their means are over the cations. The mean bond length averages each kind of bond's median. The formation energy is from the elements' crystals and molecules, whose runs had their own cutoff and k-meshes, with no correction. The electrons' responses are plain r²SCAN's. ε∞ is from our DFT code, by perturbation theory on a 3×3×3 mesh, with the cells as VASP had relaxed them. The ions' part of κ is VASP's, with Born charges from a finite field at one k-point. The spectrum is VASP's, of independent electrons on a 3×3×3 mesh, with the empty bands raised by HSE06's shift. Tauc's line is fitted where α is 30,000 to 200,000 per cm, and no gap is given where it ends well below the cells' lowest transitions. The index is at 633 nm, from our DFT code's ε∞, with that spectrum's dispersion.", "check_against_measurements": {"summary": "Against measurements on dense films and bulk glasses of oxides and oxynitrides, this method's mean error, and its root-mean-square error in a change, were: density 1% low and 5% (45 cases); Young's modulus 18% low and 21% (29 cases); index 1% high and 3% (34 cases); dielectric constant κ 3% low and 37% (76 cases); Tauc gap 13% low and 23% (31 cases, and 1 with no value). Over amorphous materials of all sorts, they were 1% high and 2% for 50 bond lengths, and 1% high and 13% for 53 coordination numbers. No formation energy or thermal conductivity was compared. Those cases had ε∞ from VASP's finite field at one k-point, so the index and κ with our DFT code's ε∞ haven't been compared with measurements.", "properties": {"density": {"bar": "met", "least_change_taken_as_resolved": "12%"}, "Young's modulus": {"bar": "missed, with an error in a change of 21% (23% among films), against a bar of 11% and 64% for predicting no change", "least_change_taken_as_resolved": "26%"}, "refractive index": {"bar": "missed, with an error in a change of 4.1% among films, against a bar of 3.5% and 19% for predicting no change", "least_change_taken_as_resolved": "7%"}, "dielectric constant κ": {"bar": "missed, with an error in a change of 37% (45% among films), against a bar of 15% and 90% for predicting no change", "least_change_taken_as_resolved": "57%"}, "mean bond length": {"bar": "missed, with an error in a change of 2.7% among films, against a bar of 2% and 22% for predicting no change", "least_change_taken_as_resolved": "4%"}, "mean coordination number": {"bar": "missed, with an error in a change of 13% (15% among films), against a bar of 10% and 69% for predicting no change", "least_change_taken_as_resolved": "17%"}}}, "atoms_in_the_cell": {"In": 38, "O": 60, "Zn": 3}, "density_g_per_cm3": 6.909, "youngs_modulus_gpa": 114.804, "mean_coordination": 5.561, "mean_bond_length_angstrom": 2.154, "formation_energy_ev_per_atom": -1.775, "static_dielectric_constant": 16.649, "refractive_index": 2.227, "bulk_modulus_gpa": 117.493, "shear_modulus_gpa": 42.929, "electronic_dielectric_constant": 4.6, "hse06_gap_between_levels_at_gamma_ev": 2.085, "failures": [], "structure_from_the_learned_potential": {"cubic_cell_side_angstrom": 11.002, "positions_angstrom": {"In": [[0.691, 7.792, 8.855], [3.874, 6.828, 8.382], [1.279, 3.072, 8.832], [2.967, 1.289, 4.388], [3.755, 4.048, 2.576], [9.97, 5.082, 7.575], [5.993, 6.659, 2.013], [2.728, 7.092, 3.053], [3.749, 1.233, 7.858], [0.64, 10.564, 6.265], [1.03, 4.336, 5.08], [0.999, 5.216, 0.291], [8.38, 0.273, 1.265], [2.878, 8.39, 0.244], [1.886, 7.403, 5.984], [9.494, 1.733, 4.396], [7.772, 6.62, 9.951], [0.421, 9.897, 2.995], [9.638, 4.668, 2.609], [0.556, 10.949, 10.072], [4.297, 9.555, 6.255], [4.156, 3.88, 6.261], [6.864, 4.204, 8.082], [9.382, 3.323, 10.291], [7.652, 9.214, 4.245], [6.017, 1.174, 4.107], [3.116, 1.315, 0.366], [5.567, 9.54, 9.73], [0.606, 2.009, 2.166], [8.985, 9.571, 9.076], [5.105, 6.702, 5.23], [6.707, 3.543, 1.265], [7.278, 4.142, 4.355], [9.578, 8.021, 1.001], [10.051, 7.299, 4.891], [6.728, 0.8, 6.991], [4.208, 4.098, 10.173], [5.2, 10.04, 1.829]], "O": [[10.395, 6.173, 1.375], [7.46, 7.606, 0.757], [1.043, 6.288, 4.409], [7.531, 2.013, 5.38], [4.364, 0.103, 3.401], [9.589, 10.052, 0.092], [1.067, 0.562, 4.114], [5.203, 5.243, 8.813], [6.087, 4.75, 5.966], [3.358, 5.835, 6.48], [1.151, 9.033, 10.409], [6.578, 10.685, 0.144], [2.759, 2.23, 2.288], [8.057, 0.378, 8.537], [8.612, 8.453, 5.916], [5.652, 3.04, 3.149], [2.282, 1.055, 9.336], [5.002, 2.313, 0.021], [10.623, 3.499, 1.03], [10.873, 4.66, 9.49], [10.628, 1.761, 9.409], [2.289, 3.51, 10.685], [10.037, 0.833, 6.143], [9.71, 7.599, 9.814], [9.54, 8.632, 3.095], [6.501, 7.57, 3.898], [4.544, 7.839, 10.05], [0.441, 3.695, 6.918], [9.93, 0.527, 2.669], [7.062, 10.689, 2.829], [3.263, 3.26, 8.044], [7.227, 8.492, 8.929], [1.589, 8.487, 2.054], [5.052, 4.903, 0.974], [4.683, 1.804, 5.846], [1.221, 0.442, 0.993], [3.918, 10.351, 0.179], [5.058, 10.625, 8.01], [7.938, 2.074, 0.285], [0.043, 6.818, 7.041], [7.612, 4.563, 10.38], [2.244, 5.374, 1.946], [5.393, 7.815, 6.961], [7.469, 5.179, 2.451], [6.238, 10.383, 5.495], [2.56, 8.39, 7.666], [2.128, 6.505, 9.92], [4.399, 8.086, 1.831], [0.543, 8.9, 5.039], [9.273, 5.307, 4.732], [2.706, 0.061, 6.32], [5.955, 2.266, 8.338], [8.768, 3.348, 8.045], [8.394, 2.895, 3.021], [8.044, 6.005, 7.872], [10.941, 3.219, 3.763], [2.857, 3.447, 4.667], [3.503, 8.195, 4.816], [10.886, 9.906, 8.185], [4.429, 5.795, 3.527]], "Zn": [[9.506, 1.566, 7.801], [7.339, 7.699, 7.109], [6.522, 1.406, 10.039]]}}, "structure_relaxed_by_dft": {"cubic_cell_side_angstrom": 10.987, "positions_angstrom": {"In": [[0.68, 7.76, 8.845], [3.863, 6.822, 8.373], [1.276, 3.067, 8.822], [2.961, 1.285, 4.373], [3.75, 4.04, 2.576], [9.944, 5.061, 7.539], [5.989, 6.653, 2.014], [2.722, 7.08, 3.047], [3.743, 1.236, 7.853], [0.646, 10.551, 6.262], [1.024, 4.331, 5.07], [0.997, 5.203, 0.289], [8.376, 0.28, 1.256], [2.879, 8.386, 0.25], [1.883, 7.4, 5.976], [9.478, 1.73, 4.39], [7.732, 6.616, 9.927], [0.417, 9.885, 2.998], [9.625, 4.668, 2.605], [0.555, 10.918, 10.06], [4.312, 9.561, 6.223], [4.142, 3.872, 6.247], [6.847, 4.201, 8.062], [9.366, 3.32, 10.268], [7.653, 9.207, 4.237], [6.017, 1.175, 4.094], [3.113, 1.313, 0.367], [5.558, 9.532, 9.711], [0.602, 2.009, 2.152], [8.968, 9.555, 9.052], [5.1, 6.692, 5.228], [6.706, 3.539, 1.263], [7.267, 4.131, 4.36], [9.572, 8.011, 0.993], [10.041, 7.288, 4.889], [6.72, 0.816, 6.984], [4.201, 4.103, 10.167], [5.204, 10.023, 1.828]], "O": [[10.4, 6.174, 1.39], [7.45, 7.604, 0.76], [1.039, 6.282, 4.392], [7.528, 2.029, 5.38], [4.359, 0.094, 3.397], [9.581, 10.04, 0.082], [1.056, 0.564, 4.124], [5.205, 5.253, 8.814], [6.069, 4.748, 5.966], [3.346, 5.829, 6.474], [1.143, 8.997, 10.403], [6.579, 10.666, 0.148], [2.754, 2.222, 2.288], [8.033, 0.378, 8.536], [8.612, 8.449, 5.911], [5.643, 3.037, 3.15], [2.276, 1.042, 9.321], [5.001, 2.311, 0.026], [10.606, 3.5, 1.021], [10.855, 4.66, 9.463], [10.615, 1.753, 9.403], [2.284, 3.489, 10.683], [10.002, 0.805, 6.131], [9.689, 7.576, 9.798], [9.526, 8.614, 3.092], [6.483, 7.575, 3.898], [4.541, 7.828, 10.04], [0.437, 3.663, 6.903], [9.916, 0.52, 2.67], [7.064, 10.684, 2.829], [3.255, 3.267, 8.039], [7.211, 8.481, 8.91], [1.597, 8.493, 2.06], [5.05, 4.902, 0.979], [4.684, 1.8, 5.838], [1.22, 0.431, 0.993], [3.917, 10.34, 0.176], [5.057, 10.616, 7.992], [7.932, 2.071, 0.272], [0.037, 6.794, 7.02], [7.602, 4.563, 10.372], [2.245, 5.366, 1.938], [5.375, 7.814, 6.958], [7.466, 5.183, 2.464], [6.248, 10.377, 5.485], [2.536, 8.379, 7.67], [2.136, 6.47, 9.895], [4.396, 8.075, 1.832], [0.543, 8.889, 5.033], [9.266, 5.288, 4.76], [2.706, 0.068, 6.313], [5.934, 2.275, 8.325], [8.746, 3.334, 8.034], [8.376, 2.882, 2.997], [8.028, 5.994, 7.851], [10.919, 3.216, 3.752], [2.849, 3.441, 4.655], [3.498, 8.19, 4.81], [10.868, 9.887, 8.172], [4.425, 5.781, 3.529]], "Zn": [[9.5, 1.56, 7.788], [7.323, 7.685, 7.085], [6.521, 1.396, 10.014]]}}, "run_times": ["melt and quench on the learned potential PET-MAD-S 1.6, 2 runs (101 atoms): 9,926 to 14,669 s each on 4 vCPUs (AMD EPYC).", "r²SCAN response to a field in our DFT code, 4 runs (101 to 103 atoms): 33 to 49 s each on one H100."]}